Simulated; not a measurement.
{"formula": "BeSnAsP", "space_group": "Cc", "property": "Pockels effect", "method": {"name": "r²SCAN perturbation theory for χ⁽²⁾, the Raman tensors, the Born charges and the vibrations at Γ, in a clamped cell at 0 K and at low optical frequency", "program": "The DFT code, with our own scripts for combining those by Veithen, Gonze and Ghosez's formula", "known_error": "In our tests on three crystals whose gaps in r²SCAN are under 1.5 eV, CdSe's r was 0.9 times the measured one, GaAs's 1.4 times, and CuCl's had the wrong sign."}, "notes": ["r is in Voigt's notation, with x along a, y along b and z normal to both. Symmetry gives the entries that aren't listed, and all change sign in the inverted crystal.", "Each largest value is over all polarisations of the light and directions of the field. The field's sense, which isn't given, is the one that makes r positive, and its parts' signs follow that.", "A field E changes the refractive index n by −n³rE/2.", "The electrons' and the ions' parts are given for the six largest entries only.", "The values leave out spin–orbit coupling."], "values": {"largest_r_pm_per_V": 1.35, "largest_n3r_pm_per_V": 48.3, "largest_n3r_over_the_permittivity_along_the_field_pm_per_V": 3.86, "of_the_largest_r": {"light_polarised": "along b", "field": "at θ = 2° from z and φ = 0° from x", "electrons_part_pm_per_V": 1.25, "ions_part_pm_per_V": 0.09, "clamped_permittivity_along_the_field": 12.5, "vibrations_that_give_most": [{"frequency_cm-1": 134, "part_pm_per_V": 0.82, "kinetic_energy": "56% on As and 33% on Sn"}, {"frequency_cm-1": 336, "part_pm_per_V": -0.48, "kinetic_energy": "83% on P and 14% on Sn"}, {"frequency_cm-1": 185, "part_pm_per_V": 0.27, "kinetic_energy": "59% on P, 18% on Sn and 16% on Be"}]}, "r_pm_per_V": {"r23": 1.35, "r13": -1.25, "r42": 0.83, "r51": -0.78, "r53": 0.18, "r11": -0.1, "r62": 0.1, "r31": 0.09, "r33": 0.06, "r21": 0.04}, "electrons_parts_pm_per_V": {"r23": 1.25, "r13": -1.23, "r42": 1.33, "r51": -1.3, "r53": -0.05, "r11": -0.44}, "ions_parts_pm_per_V": {"r23": 0.1, "r13": -0.02, "r42": -0.5, "r51": 0.52, "r53": 0.22, "r11": 0.35}, "refractive_indices_for_light_polarised": {"at θ = 20° from z and φ = 180° from x": 3.178, "along b": 3.296, "at θ = 70° from z and φ = 0° from x": 3.309}}, "structure": {"cell": {"a": 7.8, "b": 7.793, "c": 6.754, "beta": 125}, "sites": [["Be", "4a", 0, 0.1161, 0], ["Sn", "4a", 0.0118, 0.3711, 0.4994], ["As", "4a", 0.354, 0.152, 0.2493], ["P", "4a", 0.406, 0.4002, 0.7498]], "relaxed_in": "r²SCAN", "starting_structure": "a calculated one from the Open Quantum Materials Database"}, "ground_state": {"method": "r²SCAN", "program": "dft", "energy_above_hull_meV_per_atom": 5, "magnetic_order": "none"}, "notes_on_the_results": {"notes": ["The electrons' response keeps r²SCAN's own gap, which is about 1.0 eV on its k-mesh, though a mesh can miss the band edges. The cell is clamped, as above its acoustic resonances, so the part that a piezoelectric strain adds is left out.", "The product n³r is largest for about the same light and field as r.", "The ratio of n³r to the clamped permittivity along the field is largest for about the same light and field as r.", "The remaining notes are on the crystal's structure and ground state.", "At its size, the gap in r²SCAN is typically 20 to 40% too narrow, by our tests, and can be under half the real one."]}, "run_times": {"this_property": ["r²SCAN DFPT Raman tensors and χ⁽²⁾ with their ground state (8 atoms, 4×4×4 k-mesh, 1,440-point k-mesh for the density and further k-points of its own for the field's response): 14 min on 16 vCPUs (AMD EPYC).", "r²SCAN DFPT Γ-point phonons, permittivity and Born charges with their ground state (8 atoms, 128 k-points, 432-point k-mesh for the density and further k-points of its own for the field's response): 1.9 min on 16 vCPUs (AMD EPYC).", "Together these used 4.3 vCPU-hours."]}}